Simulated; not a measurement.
{"formula": "Na2TlInO4", "space_group": "P2/m", "property": "spin–orbit splittings at the band edges", "method": {"name": "r²SCAN with spin–orbit coupling", "program": "dft", "known_error": "In our tests on 11 semiconductors with no atom heavier than tellurium, r²SCAN's split-off energies were typically 5% under the measured ones (in Carrier and Wei, arXiv:cond-mat/0403409), while its gaps are usually too narrow, and its spin splittings have had only one test against measurement (Sakano et al., arXiv:1205.3005)."}, "notes": ["The bands, and so the gap, were made self-consistent with spin–orbit coupling, with no atom moved.", "The crystal has an inversion, which with time reversal keeps every level twofold, so no band's spins are split.", "Coordinates of k are in the reciprocal axes of the conventional cell.", "The remaining notes are on the crystal's structure and ground state.", "The gap of an oxide of Zn, Cd, In or tetravalent Sn in r²SCAN is often half the real one."], "values": {"r²SCAN_gap_without_the_coupling_eV": 1.57, "r²SCAN_gap_with_the_coupling_eV": 1.54, "valence_top_at": "zone-boundary point k = (0, 0, 0.5)", "conduction_bottom_at": "Γ", "valence_spin_splitting_meV": 0, "valence_spin_splitting_coefficient_α_eV_Å": 0, "conduction_spin_splitting_meV": 0, "conduction_spin_splitting_coefficient_α_eV_Å": 0}, "structure": {"cell": {"a": 5.732, "b": 3.299, "c": 5.782, "beta": 109.29}, "sites": [["Na", "1a", 0, 0, 0], ["Na", "1e", 0.5, 0.5, 0], ["Tl", "1f", 0, 0.5, 0.5], ["In", "1g", 0.5, 0, 0.5], ["O", "2m", 0.252, 0, 0.722], ["O", "2n", 0.2709, 0.5, 0.2824]], "relaxed_in": "r²SCAN", "starting_structure": "a calculated one from the Alexandria database"}, "ground_state": {"method": "r²SCAN", "program": "dft", "energy_above_hull_meV_per_atom": 6, "magnetic_order": "none"}, "notes_on_the_results": {"notes": ["Without the coupling, neither edge is a threefold level that lies clear of the other bands, so no split-off energy is given."]}, "run_times": {"this_property": ["r²SCAN+SOC single point with band energies (8 atoms, 96 k-points, with a search for the band edges over many further k-points): 8 s on 16 vCPUs (Intel Xeon)."]}}